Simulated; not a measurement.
{"formula": "Sc3Pd2Ag4", "space_group": "C2/c", "property": "relaxed structure and formation energy", "method": {"name": "r²SCAN", "program": "dft", "known_error": "On alloys and other crystals with few anions or none in our tests, it missed measured formation enthalpies by 0.05 eV per atom and volumes by 1.5% on average. Its competing phases and elements may have used any of our builds. Put on one zero, their energies agreed within 0.13 meV per atom in nine of ten, but about one magnetic run in fifty ended in another state."}, "notes": ["A learned potential took the relaxation's first steps, and DFT finished it. No distortion of lower symmetry was looked for, except any that an order of spins or orbitals brings, so the crystal may be unstable against one.", "The hull is built from a list of measured and predicted phases of these elements, in the same method. Most of those were relaxed by a learned potential and then loosely by DFT, which in a few left the potential's cell as it was.", "In our tests the cohesive energies of 22 transition metals missed by 0.4 eV per atom on average, and a compound carries its elements' errors in proportion.", "The states at the Fermi level are averaged over about 0.1 eV.", "A label such as Sc1 counts that element's sites, in the structure's order.", "The formation energy is relative to hcp Sc (ferromagnetic in r²SCAN, unlike the real metal; the moments lower that metal by about 40 meV per Sc atom), fcc Pd (ferromagnetic in r²SCAN, unlike the real metal; the moments lower that metal by about 10 meV per Pd atom) and fcc Ag.", "Our list of phases has no other structure of this formula, so none was compared."], "structure": {"cell": {"a": 13.384, "b": 9.719, "c": 5.023, "beta": 99.54}, "sites": [["Sc", "4e", 0, 0.1122, 0.25], ["Sc", "8f", 0.1676, 0.3673, 0.0764], ["Pd", "8f", 0.1112, 0.1294, 0.8184], ["Ag", "8f", 0.055, 0.3727, 0.5261], ["Ag", "8f", 0.2216, 0.1188, 0.3752]], "relaxed_in": "r²SCAN", "before_relaxation": {"source": "a calculated one from the Alexandria database", "space_group": "C2/c", "cell": {"a": 13.453, "b": 9.815, "c": 5.071, "beta": 99.42}, "sites": [["Sc", "4e", 0, 0.1118, 0.25], ["Sc", "8f", 0.1681, 0.3676, 0.0758], ["Pd", "8f", 0.1109, 0.1296, 0.8207], ["Ag", "8f", 0.0552, 0.3721, 0.5253], ["Ag", "8f", 0.2213, 0.1195, 0.375]]}}, "values": {"formation_energy_eV_per_atom": -0.439, "energy_above_hull_meV_per_atom": 68, "cohesive_energy_eV_per_atom": 3.97, "band_gap_eV": 0.0, "states_at_fermi_level_per_eV_per_atom": 0.51, "unenhanced_sommerfeld_coefficient_mJ_per_K2_per_mol_of_atoms": 1.21, "density_g_per_cm3": 8.03, "volume_Å3_per_atom": 17.9, "magnetic_order": "none", "dimensions_of_bonding": 3, "is_polar": false, "nearest_neighbours_Å": {"Sc–Pd": 2.7, "Pd–Ag": 2.82}, "neighbours": {"Sc1": "6 Pd (2 at 2.77, 2 at 2.83 and 2 at 3.00 Å), 4 Ag (2 at 2.92 and 2 at 2.93 Å) and 4 Sc (2 at 3.33 and 2 at 3.55 Å)", "Sc2": "2 Pd at 2.70 and 2.92 Å, 8 Ag at 2.85 to 2.94 Å and 4 Sc (1 at 3.35, 1 at 3.55 and 2 at 3.60 Å)", "Pd": "5 Sc at 2.70 to 3.00 Å, 4 Ag (2 at 2.82, 1 at 2.87 and 1 at 2.94 Å) and 1 Pd at 2.94 Å", "Ag1": "1 Pd at 2.82 Å, 4 Ag at 2.87 to 2.95 Å and 5 Sc (3 at 2.92, 1 at 2.93 and 1 at 2.94 Å)", "Ag2": "3 Pd (1 at 2.82, 1 at 2.87 and 1 at 2.94 Å), 5 Sc at 2.85 to 2.93 Å and 2 Ag at 2.89 and 2.95 Å"}, "lowest_mixture_of_other_formulas": [{"formula": "ScAg4", "space_group": "I4/m", "share_of_atoms": 0.556, "formation_energy_eV_per_atom": -0.187, "structure_is_from": "the Materials Project"}, {"formula": "ScPd", "space_group": "Pm-3m", "share_of_atoms": 0.444, "formation_energy_eV_per_atom": -0.908, "structure_is_from": "the Materials Project"}], "energy_above_that_mixture_meV_per_atom": 68}, "notes_on_the_results": {"notes": ["No lower state came from starting with parallel or opposed spins."]}, "run_times": {"relaxation_and_ground_state": ["The learned potential PET-MAD, first guess at the structure, which DFT may not use (18 atoms): 15 s on 4 vCPUs (AMD EPYC).", "r²SCAN single point (18 atoms, 30 k-points, spin-polarised): 41 s on 4 vCPUs (Intel Xeon).", "r²SCAN single point, 11 runs: from 12 s (18 atoms, 128 k-points, light settings) to 98 s (36 atoms, 64 k-points, spin-polarised, light settings) on 16 vCPUs (Intel Xeon), summing to 7.0 min.", "r²SCAN relaxation (18 atoms, 135 k-points, 4 steps): 38 s on 16 vCPUs (Intel Xeon).", "r²SCAN single point with band energies (18 atoms, 147 k-points, bands at 221 k-points): 41 s on 16 vCPUs (Intel Xeon).", "Together these used 2.3 vCPU-hours."]}}